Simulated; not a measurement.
{"formula": "SrNiPaS3", "space_group": "Cmcm", "property": "band gap", "method": {"name": "HSE06, without phonons or spin–orbit coupling", "program": "dft", "known_error": "We have no test on such magnets, and in our tests on four magnetic dioxides of actinides HSE06 missed the measured gap by 0.3 eV on average."}, "notes": ["Whether the gap is direct is judged in the zone of the magnetic cell, which is twice as large as the crystal's primitive cell and folds its bands.", "Spin–orbit coupling, which is left out, splits the 5f bands of protactinium, and may change this gap markedly.", "HSE06 with spin–orbit coupling isn't set up here for magnets.", "The remaining notes are on the crystal's structure and ground state.", "Few compounds of Pa have been made, so a missing competing phase is likelier than usual.", "A partly filled 5f shell has several states in r²SCAN, and a calculation can end in one that is up to 0.1 eV per atom above the lowest, with another gap and another ranking of the magnetic orders.", "r²SCAN puts the filled 5f levels of protactinium too high and the empty ones too low, so the real gap may be much wider than r²SCAN's.", "The ground state's two gaps alone don't show whether spin–orbit coupling has inverted the bands.", "r²SCAN can choose the wrong magnetic order, or give one to a crystal that really has none."], "caution": "The crystal's structure or ground state is in some doubt; see the notes after the results.", "values": {"band_gap_eV": 0.65, "gap_type": "direct", "least_direct_gap_eV": 0.65, "band_gap_with_spin_orbit_eV": null, "sizes_of_the_largest_moments_within_atomic_spheres_μB": {"Pa": 0.69}}, "structure": {"cell": {"a": 3.82, "b": 13.068, "c": 10.242}, "sites": [["Sr", "4c", 0, 0.2543, 0.25], ["Ni", "4c", 0, 0.5283, 0.25], ["Pa", "4a", 0, 0, 0], ["S", "4c", 0, 0.9309, 0.25], ["S", "8f", 0, 0.3618, 0.5777]], "relaxed_in": "r²SCAN", "starting_structure": "a calculated one from the Alexandria database"}, "ground_state": {"method": "r²SCAN", "program": "dft", "energy_above_hull_meV_per_atom": 30, "band_gap_eV": 0.26, "band_gap_with_spin_orbit_eV": 0.2, "magnetic_order": "antiferromagnetic"}, "notes_on_the_results": {"notes": ["The remaining notes are on the crystal's structure and ground state.", "The ground state's moments on protactinium are the spins alone, without the orbital moments that spin–orbit coupling brings. The real moments on protactinium, and their order, may be quite different, or they may vanish."]}, "run_times": {"this_property": ["HSE06 single point with band energies, 5 runs (24 atoms, 12 k-points, spin-polarised): from 7.5 min (bands at 5 k-points) to 21 min (bands at 6 k-points) on 16 vCPUs, summing to 67 min.", "PBEsol+U single point, 2 runs (24 atoms, 6 k-points, spin-polarised): 43 s to 4.3 min each on 4 vCPUs (Intel Xeon).", "PBEsol+U search for the lowest filling of the orbitals (24 atoms, 6 k-points, spin-polarised, light settings): 99 s on 4 vCPUs (Intel Xeon).", "Together these used 18 vCPU-hours."]}}